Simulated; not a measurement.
{"formula": "CuAlO2", "space_group": "I-42d", "property": "band gap", "method": {"name": "HSE06, without phonons or spin–orbit coupling, but for the values that name the coupling", "program": "dft", "known_error": "In our tests on 80 compounds of Cu or Ag, HSE06 missed the measured gap by 0.35 eV on average, and was usually too narrow."}, "notes": ["HSE06's band edges were sought on its k-mesh, at points where the ground state's bands lie at or near their edges, and where its own levels pointed to a narrower gap. So a place that symmetry doesn't fix is usually taken from those bands, and is only rough.", "The change that spin–orbit coupling makes to the gap is from HSE06 made self-consistent with it.", "Coordinates of k are in the reciprocal axes of the conventional cell.", "The remaining notes are on the crystal's structure and ground state.", "r²SCAN binds monovalent Cu in oxides too weakly against divalent Cu and the metal, by about 0.1 eV for each Cu atom in our test against measurement. So it makes Cu₂O unstable against CuO and Cu, though the real one is stable.", "r²SCAN puts Cu's and Ag's filled d levels too high, so such a compound's gap is typically 0.8 to 1.5 eV too narrow, and can close."], "values": {"band_gap_eV": 1.55, "gap_type": "indirect", "valence_top_at": "near k = (0.37, 0, 0)", "conduction_bottom_at": "Γ", "least_direct_gap_eV": 1.61, "least_direct_gap_at": "Γ", "band_gap_with_spin_orbit_eV": 1.51, "least_direct_gap_with_spin_orbit_eV": 1.57}, "structure": {"cell": {"a": 4.551, "c": 8.438}, "sites": [["Cu", "4a", 0, 0, 0], ["Al", "4b", 0, 0, 0.5], ["O", "8d", 0.3151, 0.25, 0.125]], "relaxed_in": "r²SCAN", "starting_structure": "a calculated one from the Alexandria database"}, "ground_state": {"method": "r²SCAN", "program": "dft", "energy_above_hull_meV_per_atom": 205, "band_gap_eV": 0.0, "magnetic_order": "none"}, "notes_on_the_results": {"notes": ["The structure was relaxed as a metal's, since r²SCAN leaves it no gap.", "The remaining notes are on the crystal's structure and ground state.", "The crystal lies 205 meV per atom above another structure of this formula, a measured one (COD 9008313) in space group P6_3/mmc."]}, "run_times": {"this_property": ["HSE06 single point with band energies (8 atoms, 6×6×6 k-mesh, bands at 2 k-points): 25 s on 16 vCPUs (Intel Xeon).", "r²SCAN+SOC single point with band energies (8 atoms, 288 k-points, with a search for the band edges over many further k-points): 10 s on 16 vCPUs (Intel Xeon).", "HSE06+SOC single point with band energies (8 atoms, 6×6×6 k-mesh, bands at 2 k-points): 97 s on 16 vCPUs (Intel Xeon).", "Together these used 35 vCPU-minutes."]}}